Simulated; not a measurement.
{"formula": "Ta3AlB8", "space_group": "P6/mmm", "property": "electric field gradients and quadrupole couplings", "method": {"name": "r²SCAN", "program": "dft", "known_error": "In our tests on 74 crystals, 83 quadrupole couplings of various elements lay typically 10% from the measured ones, and within 25% four times in five, though small ones can be far off."}, "notes": ["The gradients are for atoms at rest. Vzz is the tensor's principal value of largest size. A coupling is the size of eQVzz/h, for the isotope's tabulated quadrupole moment Q (Stone, IAEA, INDC(NDS)-0833, 2021). A site's number counts its element's sites in the structure's order.", "Spin–orbit coupling is left out, which can move the gradients at and beside Ta. In our tests it moved some heavy elements' by next to nothing, and Bi's in Bi₂Se₃ by over half."], "structure": {"cell": {"a": 3.044, "c": 13.462}, "sites": [["Ta", "1a", 0, 0, 0], ["Ta", "2e", 0, 0, 0.2455], ["Al", "1b", 0, 0, 0.5], ["B", "4h", "1/3", "2/3", 0.1242], ["B", "4h", "1/3", "2/3", 0.3794]], "relaxed_in": "r²SCAN", "starting_structure": "a calculated one from the Materials Project"}, "values": {"sites": {"Ta1": {"Vzz_1e21_V_per_m2": 11.4, "asymmetry": 0.0, "isotope": "181Ta", "quadrupole_coupling_size_MHz": 870, "highest_NQR_line_MHz": 186}, "Ta2": {"Vzz_1e21_V_per_m2": 9.88, "asymmetry": 0.0, "isotope": "181Ta", "quadrupole_coupling_size_MHz": 757, "highest_NQR_line_MHz": 162}, "Al": {"Vzz_1e21_V_per_m2": 0.86, "asymmetry": 0.0, "Vzz_axis": "along c", "isotope": "27Al", "quadrupole_coupling_size_MHz": 3.06, "highest_NQR_line_MHz": 0.919}, "B1": {"Vzz_1e21_V_per_m2": 0.06, "asymmetry": 0.0, "isotope": "11B", "quadrupole_coupling_size_MHz": 0.063, "highest_NQR_line_MHz": 0.031}, "B2": {"Vzz_1e21_V_per_m2": 0.62, "asymmetry": 0.0, "isotope": "11B", "quadrupole_coupling_size_MHz": 0.607, "highest_NQR_line_MHz": 0.304}}}, "ground_state": {"method": "r²SCAN", "program": "dft", "energy_above_hull_meV_per_atom": 87, "magnetic_order": "none"}, "notes_on_the_results": {"notes": ["By Löwdin's projections, Al's p orbital along the axis of Vzz holds 0.41 electrons, and the two across it 0.49 each on average. These counts move charge from anions to cations, so they compare only between sites with like neighbours, and to about 0.03 electron. In our tests an imbalance of under 0.2 electron followed the gradient poorly.", "At Ta1, Ta2, B1 and B2, a coarser mesh of k-points may change the gradient by up to a quarter, or by 0.04 × 10²¹ V/m² where it is small."]}, "run_times": {"this_property": ["r²SCAN single point with electric field gradients (12 atoms, 2,205 k-points): 5 s on 16 vCPUs (AMD EPYC).", "r²SCAN single point with electric field gradients (12 atoms, 1,024 k-points): 8 s on 4 vCPUs (AMD EPYC).", "r²SCAN single point (12 atoms, 1,024 k-points): 11 s on 4 vCPUs (AMD EPYC).", "Together these used 2.6 vCPU-minutes."]}}